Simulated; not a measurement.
{"formula": "AuGe(PO4)2", "space_group": "C2/m", "property": "a calculation that gave no result", "of": {"calculation": "magnetocrystalline anisotropy", "settings": {"functional": "r2SCAN", "self-consistent": false}}, "method": {"name": "magnetocrystalline anisotropy, for the crystal as relaxed in r²SCAN", "program": "dft"}, "notes": ["The remaining notes are on the crystal's structure and ground state.", "r²SCAN can choose the wrong magnetic order, or give one to a crystal that really has none."], "caution": "The crystal's structure or ground state is in some doubt; see the notes after the results.", "structure": {"cell": {"a": 7.953, "b": 5.13, "c": 7.109, "beta": 95.68}, "sites": [["Au", "2a", 0, 0, 0], ["Ge", "2c", 0, 0, 0.5], ["P", "4i", 0.3362, 0, 0.2901], ["O", "4i", 0.2218, 0, 0.4493], ["O", "4i", 0.2486, 0, 0.0906], ["O", "8j", 0.0478, 0.2553, 0.6898]], "relaxed_in": "r²SCAN", "starting_structure": "a calculated one from the Alexandria database"}, "ground_state": {"method": "r²SCAN", "program": "dft", "energy_above_hull_meV_per_atom": 82, "magnetic_order": "antiferromagnetic"}, "notes_on_the_results": {"notes": ["The anisotropy is not settled, since second variation couldn't be solved, and self-consistent runs alone aren't made for an order of so low a symmetry. The finest k-mesh has 54 points, with a smearing of 0.05 eV.", "The remaining notes are on the crystal's structure and ground state.", "Without a U, the gap in r²SCAN of a compound with moments on an open d shell can be several times too narrow."]}, "run_times": {"this_calculation": ["r²SCAN single point with force-theorem magnetic anisotropy, stopped by an error (24 atoms, 54 k-points, spin-polarised): 42 s on 16 vCPUs (AMD EPYC).", "r²SCAN single point (24 atoms, 54 k-points, spin-polarised): 37 s on 16 vCPUs (Intel Xeon).", "pymatgen, Ewald sums of magnetic dipoles: 1 s on 4 vCPUs (AMD EPYC).", "Together these used 21 vCPU-minutes."]}}